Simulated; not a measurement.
{"formula": "La3AgSiS7", "space_group": "P6_3", "property": "band gap under pressure", "method": {"name": "r²SCAN, from cells of slightly less and more volume with the shape and atoms relaxed, at 0 K", "program": "dft", "known_error": "In our tests of r²SCAN on nine mostly stiff crystals without moments, the gap's dE/d ln V was on average 1.0 eV from the measured one and its dE/dP 7 meV per GPa, though a soft crystal's error per GPa can be many times that."}, "notes": ["The remaining notes are on the crystal's structure and ground state.", "r²SCAN puts Cu's and Ag's filled d levels too high, so such a compound's gap is typically 0.6 to 1.1 eV too narrow, and can close."], "caution": "Some of these results are doubtful; see the notes after them.", "values": {"gap_slope_with_pressure_meV_per_GPa": -17.0, "gap_slope_with_log_volume_eV": 1.13, "least_direct_gap_slope_with_log_volume_eV": 0.76, "hydrostatic_bulk_modulus_GPa": 66.4}, "structure": {"cell": {"a": 10.497, "c": 5.817}, "sites": [["Ag", "2a", 0, 0, 0], ["La", "6c", 0.121, 0.3596, 0.0363], ["Si", "2b", "1/3", "2/3", 0.6251], ["S", "2b", "1/3", "2/3", 0.2638], ["S", "6c", 0.0868, 0.2637, 0.5243], ["S", "6c", 0.1194, 0.5935, 0.7659]], "relaxed_in": "r²SCAN", "starting_structure": "a measured one from the Crystallography Open Database"}, "ground_state": {"method": "r²SCAN", "program": "dft", "energy_above_hull_meV_per_atom": 0, "band_gap_eV": 2.26, "magnetic_order": "none"}, "notes_on_the_results": {"notes": ["With 2% less and more volume (steps of 0.02 in ln V), and the shape and atoms relaxed, the pressure changes by +1.38 and −1.27 GPa, which is a bulk modulus of 66.4 GPa. Each 1% of volume changes a by 0.36% and c by 0.29%.", "The r²SCAN gap changes by −24 meV when squeezed and by +21 meV when stretched, so dE/d ln V is 1.13 eV and dE/dP is −17.0 meV per GPa.", "The least direct gap changes by −17 meV when squeezed and by +14 meV when stretched, so its dE/d ln V is 0.76 eV and its dE/dP is −11.5 meV per GPa.", "A slope of under 1 eV in the volume is within the method's error, so even its sign is unsure."]}, "run_times": {"this_property": ["r²SCAN relaxation in a fixed cell, 5 runs (24 atoms, 112 k-points): from 32 s (3 steps) to 46 s (5 steps) on 16 vCPUs (AMD EPYC), summing to 3.1 min.", "r²SCAN single point with band energies, 3 runs (24 atoms, 36 k-points, bands at 36 k-points): 24 to 27 s each on 16 vCPUs (AMD EPYC), summing to 78 s.", "Together these used 71 vCPU-minutes."]}}